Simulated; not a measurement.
{"formula": "C14H15NO2S", "space_group": "P-1", "property": "Bader charges", "method": {"name": "r²SCAN+rVV10, with Bader's analysis of the density", "program": "our DFT code", "known_error": "In our tests on over 100 crystals, our DFT code's and VASP's mean charges of an element differed by 0.01 e in the median, and by about 0.3 e at most, in perchlorates, where our DFT code's match a calculation with all the electrons."}, "notes": ["Sites are numbered by element in the order of the structure's list, and are given only where an element's atoms differ by 0.05 e or more.", "A Bader charge is not an oxidation state: in a salt it's usually smaller, and in an alloy it also counts how the atoms share the space.", "Our own script averages the atoms' charges, and gives any maximum of the density on a bond between two like atoms of a non-metal or metalloid to those atoms.", "The remaining notes are on the crystal's structure and ground state.", "In a crystal of molecules, the gap in r²SCAN+rVV10 was typically 35 to 45% narrower than by G₀W₀ in our tests."], "structure": {"cell": {"a": 9.152, "b": 9.143, "c": 9.532, "alpha": 93.18, "beta": 115.34, "gamma": 116.23}, "sites": [["C", "2i", 0.0358, 0.334, 0.0212], ["C", "2i", 0.0213, 0.8177, 0.0825], ["C", "2i", 0.1157, 0.1594, 0.9082], ["C", "2i", 0.0963, 0.2162, 0.5243], ["C", "2i", 0.1539, 0.4789, 0.6914], ["C", "2i", 0.1744, 0.4047, 0.5744], ["C", "2i", 0.2257, 0.4618, 0.1121], ["C", "2i", 0.2267, 0.953, 0.1918], ["C", "2i", 0.2308, 0.6542, 0.7413], ["C", "2i", 0.3052, 0.2867, 0.9986], ["C", "2i", 0.2728, 0.5107, 0.507], ["C", "2i", 0.3265, 0.7568, 0.6714], ["C", "2i", 0.3608, 0.4386, 0.1008], ["C", "2i", 0.3481, 0.686, 0.5533], ["H", "2i", 0.0413, 0.1673, 0.3944], ["H", "2i", 0.0693, 0.6462, 0.9715], ["H", "2i", 0.074, 0.0417, 0.8284], ["H", "2i", -0.0172, 0.1467, 0.5497], ["H", "2i", 0.077, 0.3987, 0.7443], ["H", "2i", 0.2156, 0.7114, 0.8328], ["H", "2i", 0.206, 0.1861, 0.5898], ["H", "2i", 0.2679, 0.5804, 0.1905], ["H", "2i", 0.2428, 0.0801, 0.2049], ["H", "2i", 0.2768, 0.937, 0.3133], ["H", "2i", 0.2888, 0.4541, 0.4154], ["H", "2i", 0.3256, 0.9695, 0.0257], ["H", "2i", 0.4092, 0.2674, 0.9884], ["H", "2i", 0.4211, 0.7666, 0.498], ["H", "2i", 0.5084, 0.5378, 0.1706], ["O", "2i", 0.3561, 1.0147, 0.8357], ["O", "2i", 0.4163, 0.0462, 0.605], ["N", "2i", 0.3443, 0.9394, 0.1314], ["S", "2i", 0.4311, 0.9797, 0.7408]], "relaxed_in": "r²SCAN+rVV10", "starting_structure": "a measured one from the Crystallography Open Database"}, "values": {"mean_charges_e": {"C": -0.02, "H": 0.09, "O": -1.4, "N": -1.4, "S": 3.17}, "charges_of_unlike_sites_e": {"C1": -0.05, "C2": -0.04, "C3": -0.05, "C4": -0.02, "C5": -0.02, "C6": 0.0, "C7": -0.05, "C8": 0.34, "C9": -0.02, "C10": -0.04, "C11": -0.03, "C12": -0.22, "C13": -0.04, "C14": -0.03, "H1": 0.02, "H2": 0.06, "H3": 0.05, "H4": 0.03, "H5": 0.06, "H6": 0.07, "H7": 0.05, "H8": 0.05, "H9": 0.04, "H10": 0.09, "H11": 0.06, "H12": 0.47, "H13": 0.08, "H14": 0.11, "H15": 0.06}, "mean_basin_volumes_Å3": {"C": 10.8, "H": 6.3, "O": 17.8, "N": 13.4, "S": 5.6}}, "ground_state": {"method": "r²SCAN+rVV10", "program": "our DFT code", "energy_above_hull_meV_per_atom": 182, "magnetic_order": "none"}, "notes_on_the_results": {"notes": ["The basins leave out 3% of the cell, where the density is under 0.001 electrons per bohr³.", "The remaining notes are on the crystal's structure and ground state.", "Its volume ends 7% smaller than in the measured structure from which it began. The calculation leaves out thermal and zero-point expansion."]}, "run_times": {"this_property": ["Our DFT code, r²SCAN+rVV10 single point with Bader charges (66 atoms, 4×4×4 k-mesh): 60 s on 16 vCPUs (Intel Xeon)."]}}